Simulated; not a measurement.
{"formula": "C12H9Cl3N2Sn", "space_group": "P-1", "property": "orbital make-up of the electronic states", "method": {"name": "r²SCAN+rVV10, with Löwdin's projections of the states", "program": "our DFT code", "known_error": "In our tests on 61 crystals, our DFT code and VASP agreed within 0.05 eV on a centre and 1 point on a share nine times in ten, but another choice of orbitals often changes a share by 10 to 60% of itself, and typically moves a centre by 0.1 eV, or by 0.3 for an early metal's d and 0.7 for a metal's p."}, "notes": ["Our DFT code projects the states on free atoms' orbitals, made orthogonal by Löwdin's method, and our own script averages over energy, so counts and shares are approximate.", "A shell's centre is the mean energy of the middle 80% of its filled states, over all its element's atoms, and its marks are the means around their 10% and 90% points. Its count includes its share of the bonds, so a formally empty shell has one too.", "What a shell has below the lowest energy that is counted, as in the 2s bands of N, O and F, is left out, so its count can be short.", "Energies are from the valence-band top, and states are counted down to −12 eV, or −17 for Sn 5s. A shell may have gaps between its marks, so its centre is a mean and needn't be a level. Weight in a distant band can pull a mark far out, and the centre too.", "The shares of the highest filled and the lowest empty state are means over any states that are degenerate with them. Those within 0.3 eV can differ, since a flatter band nearby can outweigh that state.", "The rest of the states lies in shells that aren't named, such as most elements' outer s, or in no orbital, as between the atoms.", "These states are calculated without spin–orbit coupling, which would split Sn 5p."], "caution": "The crystal's structure or ground state is in some doubt; see the notes after the results.", "structure": {"cell": {"a": 6.956, "b": 9.368, "c": 11.663, "alpha": 106.27, "beta": 102.86, "gamma": 102.61}, "sites": [["N", "2i", 0.2482, 0.4177, 0.4013], ["N", "2i", 0.2476, 0.5573, 0.4298], ["H", "2i", 0.2148, -0.0149, 0.095], ["H", "2i", 0.2147, 0.1208, 0.9396], ["H", "2i", 0.232, 0.1312, 0.3133], ["H", "2i", 0.2453, 0.4318, 0.611], ["H", "2i", 0.2451, 0.4005, 0.0024], ["H", "2i", 0.2578, 0.5742, 0.8282], ["H", "2i", 0.2469, 0.8459, 0.5201], ["H", "2i", 0.2575, 0.9861, 0.7346], ["H", "2i", 0.2642, 0.8497, 0.8903], ["Sn", "2i", 0.291, 0.6633, 0.2675], ["C", "2i", 0.2227, 0.1072, 0.1218], ["C", "2i", 0.2236, 0.1833, 0.0351], ["C", "2i", 0.2331, 0.1874, 0.2437], ["C", "2i", 0.239, 0.3418, 0.0701], ["C", "2i", 0.2442, 0.3447, 0.2778], ["C", "2i", 0.2492, 0.553, 0.6396], ["C", "2i", 0.2485, 0.631, 0.553], ["C", "2i", 0.2493, 0.4219, 0.1915], ["C", "2i", 0.2547, 0.6328, 0.7601], ["C", "2i", 0.2489, 0.7864, 0.5873], ["C", "2i", 0.2585, 0.7889, 0.7951], ["C", "2i", 0.2542, 0.8649, 0.7084], ["Cl", "2i", 0.0202, 0.7739, 0.2769], ["Cl", "2i", 0.3617, 0.7351, 0.0947], ["Cl", "2i", 0.3966, 0.1696, 0.5829]], "relaxed_in": "r²SCAN+rVV10", "starting_structure": "a measured one from the Crystallography Open Database"}, "values": {"filled_shells": {"N 2p": {"electrons_per_atom": 3.1, "centre_eV": -4.81, "lower_mark_eV": -9.0, "upper_mark_eV": -0.6}, "H 1s": {"electrons_per_atom": 0.7, "centre_eV": -5.52, "lower_mark_eV": -9.4, "upper_mark_eV": -3.0}, "Sn 5s": {"electrons_per_atom": 1.1, "centre_eV": -8.34, "lower_mark_eV": -15.4, "upper_mark_eV": -4.8}, "Sn 5p": {"electrons_per_atom": 1.3, "centre_eV": -3.75, "lower_mark_eV": -6.3, "upper_mark_eV": -2.2}, "C 2p": {"electrons_per_atom": 2.8, "centre_eV": -4.49, "lower_mark_eV": -9.2, "upper_mark_eV": -0.9}, "Cl 3p": {"electrons_per_atom": 5.4, "centre_eV": -2.4, "lower_mark_eV": -4.4, "upper_mark_eV": -1.6}}, "shares_within_0.3_eV_of_the_valence_band_top_percent": {"C 2p": 88, "N 2p": 10, "Cl 3p": 1, "the rest": 1}, "shares_within_0.3_eV_of_the_conduction_band_bottom_percent": {"N 2p": 50, "C 2p": 44, "Sn 5p": 2, "Cl 3p": 2, "the rest": 2}, "shares_of_the_highest_filled_state_percent": {"C 2p": 88, "N 2p": 10, "Cl 3p": 1, "the rest": 1}, "shares_of_the_lowest_empty_state_percent": {"C 2p": 49, "N 2p": 45, "Sn 5p": 2, "Cl 3p": 2, "the rest": 2}}, "ground_state": {"method": "r²SCAN+rVV10", "program": "our DFT code", "energy_above_hull_meV_per_atom": 290, "magnetic_order": "none"}, "notes_on_the_results": {"notes": ["The remaining notes are on the crystal's structure and ground state.", "In our tests on crystals of molecules, so narrow a gap in r²SCAN+rVV10 was typically 25 to 40% narrower than HSE06's, which may itself be too narrow."]}, "run_times": {"this_property": ["Our DFT code, r²SCAN+rVV10 single point with density of states (54 atoms, 36 k-points, 378-point k-mesh for the density of states): 4.7 min on 16 vCPUs (Intel Xeon)."]}}